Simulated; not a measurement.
{"conductor": "Rh (fcc)", "boundary": "Σ9 (221)[1-10] symmetric tilt boundary", "disorientation_deg": 38.9, "guest": "Al", "series": ["The resistance that guests add to the Σ9 (221)[1-10] symmetric tilt boundary of Rh (fcc)", "The resistance that Al adds to conductors' grain boundaries"], "method": "Landauer transmission at zero bias between two semi-infinite perfect crystals, from plane-wave PAW DFT in our DFT code, in r²SCAN, PBEsol and LAK (the meta-GGA of Lebeda, Aschebrock and Kümmel), all on one structure. The junction's potential comes from a slab of 78 atoms, with about 15 Å or more of each crystal, k-points that span 38 Å or more, a Gaussian smearing of 0.1 eV and no search for lower electronic states. Each crystal's potential comes from a bulk run of its own. The plane waves fade out smoothly around 450 eV in r²SCAN, 360 eV in PBEsol and 570 eV in LAK. The conductance per area, G, is averaged over the electrons' energies at 300 K, with the atoms at rest, and is summed over 625 inequivalent k-points in r²SCAN, which the program refined. With G₁ and G₂ the perfect crystals' ballistic conductances, the specific resistance is 1/G − (1/G₁ + 1/G₂)/2, a formula that takes the arriving electrons' directions to be randomised. 1 fΩ m² is 10⁻¹⁵ Ω m². Those sizes and methods are of the cell with 4.62 guests per nm². The clean boundary has the same cutoffs, in its own repeat.", "structure_found_by": "The clean boundary is flat, ordered and at 0 K. 1,850 trials on interatomic potentials, ranked by the learned potential PET-MAD, proposed its forms. r²SCAN relaxed the best in a periodic bicrystal, whose boundaries are about 12 Å apart, and this is the lowest that ended soundly, or the simplest that ties with it. It was then set between two perfect crystals at r²SCAN's lattice, which were held at the offset of that bicrystal's grains, and r²SCAN relaxed the 19 Å between them again, in a slab with about 7 Å or more of each. At 1.15 guests per nm², a learned potential proposed the guest's sites, r²SCAN relaxed 6 of them, and the lowest sound one was taken. Each denser cell starts from that site in a smaller repeat, with no new search, so it needn't be the lowest form at its coverage, and whether it would form wasn't calculated. Every cell was relaxed as a bicrystal with guests at one of its two boundaries, whose grains could part and slide, and then between perfect crystals as the clean one was. The guests are an ordered array, and not a random one. The dilute guest had no moment over 0.1 μB, so no cell has spin.", "tests": "On 15 ordered grain boundaries in 11 conductors, 25 Å of each crystal in the slab changed the resistance by at most 0.5%. Relaxing a region about 10 Å thicker around each of those boundaries changed its resistance by at most 2%. As a second code, SIESTA with TBtrans repeated 200 of our smaller ordered boundaries in PBEsol, on the same structures and by the same formula. Of those, 95 had a guest, and 183 were drawn at random. It gave no result on 2 more. Our DFT code's whole resistance differed from SIESTA's by a median 1.3%, and by at most 20%. In seven null tests, in which the guest was the host's own atom in a shaken supercell, the resistance came within 1.5% of the clean boundary's, and our margin for a real change is twice that. Without the refined run, what the guests add in the main method moved by a median 0.2% of the clean boundary's resistance, and by at most 3%, in 51 cells of 19 cases. A null test at copper's coherent twin was then 3.6% off, so without that run the margin is 7% at a boundary that reflects under a tenth.", "lab_check": "We found no usable measurement of what a known amount of an impurity adds to a boundary's resistance. On elemental metals' clean boundaries this method missed its lab check, as in earlier studies, since real polycrystals resisted up to several times as much.", "the_dilute_site": {"about": "In r²SCAN, PBEsol and RPBE, on r²SCAN's structures, scaled to each method's lattice, at a fixed length and at 0 K. A negative energy favours the boundary over the guest's lowest site in the bulk. In 20 tests, twice the area moved such an energy by about 0.04 eV on average (3 to 6% of the mean size), and by 0.2 eV at most. The lab check above isn't of these energies.", "sort": "in place of Rh", "distance_from_the_boundary's_plane_A": 3.55, "segregation_energy_eV": {"r²SCAN": -0.09, "PBEsol": -0.08, "RPBE": -0.08}}, "by_coverage": [{"guests_per_nm2": 1.15, "guests'_spacing_along_their_rows_and_between_those_A": [9.7, 9.0], "doubts": ["Some of these results are doubtful; see the notes after them."], "results": {"r²SCAN": {"specific_resistance_fOhm_m2": 0.463, "conductance_per_fOhm_m2": 1.103, "perfect_crystal's_ballistic_conductance_per_fOhm_m2": 2.26, "percent_of_channels_reflected": 51.1, "program's_estimate_of_the_k_sum's_error_in_the_conductance_percent": 0.9}, "PBEsol": {"specific_resistance_fOhm_m2": 0.467, "conductance_per_fOhm_m2": 1.096, "perfect_crystal's_ballistic_conductance_per_fOhm_m2": 2.25, "percent_of_channels_reflected": 51.2, "program's_estimate_of_the_k_sum's_error_in_the_conductance_percent": 0.8}, "LAK": {"specific_resistance_fOhm_m2": 0.456, "conductance_per_fOhm_m2": 1.116, "perfect_crystal's_ballistic_conductance_per_fOhm_m2": 2.27, "percent_of_channels_reflected": 50.9, "program's_estimate_of_the_k_sum's_error_in_the_conductance_percent": 0.9}}, "clean_boundary's_specific_resistance_fOhm_m2": {"r²SCAN": 0.404, "PBEsol": 0.407, "LAK": 0.397}, "added_resistance_fOhm_m2": {"r²SCAN": 0.059, "PBEsol": 0.06, "LAK": 0.059}, "added_as_percent_of_the_clean": {"r²SCAN": 15, "PBEsol": 15, "LAK": 15}, "agreement": "All 3 methods with a value have it raise the resistance, by 15%.", "in_r²SCAN": {"guest's_neighbours_within_1.25_times_its_shortest_bonds_A": {"Rh": [2.63, 2.66, 2.66, 2.67, 2.67, 2.68, 2.68, 2.69, 2.69, 2.73, 2.74, 2.74]}, "widening_over_the_clean_boundary_A": 0.0, "grains'_slide_from_the_start_A": 0.01, "largest_change_in_a_distance_under_3.5_A_from_the_start_A": 0.02, "guest's_Bader_charge_e": 2.13}, "notes_on_the_results": {"doubts": ["In r²SCAN and PBEsol and LAK this cell or the clean one lacks the second, refined self-consistent run, so their difference is less sure."]}}, {"guests_per_nm2": 2.31, "guests'_spacing_along_their_rows_and_between_those_A": [5.4, 8.1], "doubts": ["Some of these results are doubtful; see the notes after them."], "results": {"r²SCAN": {"specific_resistance_fOhm_m2": 0.527, "conductance_per_fOhm_m2": 1.03, "perfect_crystal's_ballistic_conductance_per_fOhm_m2": 2.26, "percent_of_channels_reflected": 54.3, "program's_estimate_of_the_k_sum's_error_in_the_conductance_percent": 0.8}, "PBEsol": {"specific_resistance_fOhm_m2": 0.531, "conductance_per_fOhm_m2": 1.024, "perfect_crystal's_ballistic_conductance_per_fOhm_m2": 2.24, "percent_of_channels_reflected": 54.4, "program's_estimate_of_the_k_sum's_error_in_the_conductance_percent": 0.8}, "LAK": {"specific_resistance_fOhm_m2": 0.517, "conductance_per_fOhm_m2": 1.045, "perfect_crystal's_ballistic_conductance_per_fOhm_m2": 2.27, "percent_of_channels_reflected": 54.1, "program's_estimate_of_the_k_sum's_error_in_the_conductance_percent": 0.7}}, "clean_boundary's_specific_resistance_fOhm_m2": {"r²SCAN": 0.404, "PBEsol": 0.407, "LAK": 0.397}, "added_resistance_fOhm_m2": {"r²SCAN": 0.123, "PBEsol": 0.124, "LAK": 0.121}, "added_as_percent_of_the_clean": {"r²SCAN": 31, "PBEsol": 30, "LAK": 30}, "agreement": "All 3 methods with a value have it raise the resistance, by 30% to 31%.", "in_r²SCAN": {"guest's_neighbours_within_1.25_times_its_shortest_bonds_A": {"Rh": [2.62, 2.66, 2.66, 2.68, 2.68, 2.69, 2.69, 2.69, 2.69, 2.72, 2.73, 2.73]}, "widening_over_the_clean_boundary_A": -0.01, "grains'_slide_from_the_start_A": 0.04, "largest_change_in_a_distance_under_3.5_A_from_the_start_A": 0.06, "guest's_Bader_charge_e": 2.13}, "notes_on_the_results": {"doubts": ["In r²SCAN and PBEsol and LAK this cell or the clean one lacks the second, refined self-consistent run, so their difference is less sure.", "In the transmission's longer slab r²SCAN leaves a force of 0.10 eV/Å on a relaxed atom."]}}, {"guests_per_nm2": 4.62, "guests'_spacing_along_their_rows_and_between_those_A": [2.7, 8.1], "doubts": ["Some of these results are doubtful; see the notes after them."], "results": {"r²SCAN": {"specific_resistance_fOhm_m2": 0.677, "conductance_per_fOhm_m2": 0.8929, "perfect_crystal's_ballistic_conductance_per_fOhm_m2": 2.26, "percent_of_channels_reflected": 60.4, "program's_estimate_of_the_k_sum's_error_in_the_conductance_percent": 0.8}, "PBEsol": {"specific_resistance_fOhm_m2": 0.676, "conductance_per_fOhm_m2": 0.8913, "perfect_crystal's_ballistic_conductance_per_fOhm_m2": 2.24, "percent_of_channels_reflected": 60.2, "program's_estimate_of_the_k_sum's_error_in_the_conductance_percent": 0.8}, "LAK": {"specific_resistance_fOhm_m2": 0.665, "conductance_per_fOhm_m2": 0.9051, "perfect_crystal's_ballistic_conductance_per_fOhm_m2": 2.28, "percent_of_channels_reflected": 60.2, "program's_estimate_of_the_k_sum's_error_in_the_conductance_percent": 0.8}}, "clean_boundary's_specific_resistance_fOhm_m2": {"r²SCAN": 0.404, "PBEsol": 0.407, "LAK": 0.397}, "added_resistance_fOhm_m2": {"r²SCAN": 0.272, "PBEsol": 0.269, "LAK": 0.269}, "added_as_percent_of_the_clean": {"r²SCAN": 67, "PBEsol": 66, "LAK": 68}, "agreement": "All 3 methods with a value have it raise the resistance, by 66% to 68%.", "in_r²SCAN": {"guest's_neighbours_within_1.25_times_its_shortest_bonds_A": {"Rh": [2.64, 2.64, 2.65, 2.65, 2.65, 2.65, 2.67, 2.7, 2.7, 2.75], "Al": [2.69, 2.69]}, "widening_over_the_clean_boundary_A": -0.01, "grains'_slide_from_the_start_A": 0.04, "largest_change_in_a_distance_under_3.5_A_from_the_start_A": 0.06, "guest's_Bader_charge_e": 2.09}, "notes_on_the_results": {"doubts": ["In r²SCAN and PBEsol and LAK this cell or the clean one lacks the second, refined self-consistent run, so their difference is less sure."]}}], "the_boundary": {"about": "In r²SCAN, for the clean boundary in the periodic bicrystal. A bond joins atoms within 3.24 Å. An atom is disturbed if its neighbours lie, as a root mean square, over a tenth of the shortest bond from their places in either grain.", "lattice_constants_A": [3.801, 3.801, 3.801], "energy_J_m2": 1.179, "excess_volume_A3_per_A2": 0.27, "repeat's_area_A2": 21.7, "the_boundary's_plane_is": "a glide plane", "disturbed_atoms_per_nm2": 36.9, "net_bonds_missing_per_nm2": 27.7, "shortest_distances_A": {"bicrystal": {"Rh–Rh": 2.49}, "bulk": {"Rh–Rh": 2.69}}}, "structure_at_4.62_guests_per_nm2": {"guest's_place_among_the_atoms_between_counted_from_0": 9, "repeat_in_the_plane_A": [[2.6874, 0.0, 0.0], [0.0, 8.0623, 0.0]], "lower_crystal": {"fills_the_heights_below_A": 2.674, "vectors_A": [[-2.6874, 0.0, 0.0], [0.0, -8.0623, 0.0], [1.3437, 2.2395, 0.6334]], "atoms_A": [["Rh", 2.015, 6.05, 6.157]]}, "atoms_between_A": [["Rh", 0.671, 2.903, 2.99], ["Rh", 2.015, 5.156, 3.624], ["Rh", 0.671, 7.409, 4.255], ["Rh", 2.015, 1.58, 4.892], ["Rh", 0.671, 3.816, 5.526], ["Rh", 2.015, 6.07, 6.144], ["Rh", 0.671, 0.211, 6.827], ["Rh", 2.015, 2.456, 7.419], ["Rh", 0.671, 4.779, 8.06], ["Al", 2.015, 6.944, 8.752], ["Rh", 0.671, 1.102, 9.291], ["Rh", 2.015, 3.427, 9.926], ["Rh", 0.671, 5.596, 10.595], ["Rh", 2.015, 7.938, 11.228], ["Rh", 0.671, 2.046, 11.741], ["Rh", 2.015, 6.05, 12.833], ["Rh", 0.671, 3.895, 13.402], ["Rh", 2.015, 1.55, 13.969], ["Rh", 0.671, 7.437, 14.655], ["Rh", 2.015, 5.182, 15.296], ["Rh", 0.671, 2.938, 15.91], ["Rh", 2.015, 0.714, 16.536], ["Rh", 0.671, 6.54, 17.184], ["Rh", 2.015, 4.283, 17.805], ["Rh", 0.671, 2.056, 18.441], ["Rh", 2.015, 7.883, 19.083], ["Rh", 0.671, 5.637, 19.696], ["Rh", 2.015, 3.4, 20.344], ["Rh", 0.671, 1.161, 20.972], ["Rh", 2.015, 6.979, 21.609]], "upper_crystal": {"fills_the_heights_above_A": 21.924, "vectors_A": [[2.6874, 0.0, 0.0], [0.0, 8.0623, 0.0], [-1.3437, -2.2395, 0.6334]], "atoms_A": [["Rh", 0.671, 2.059, 18.44]]}}, "run_times": ["r²SCAN relaxation between two leads, in our DFT code (52 atoms): 14 s on one H200.", "r²SCAN relaxation of a bicrystal and its third vector, in our DFT code, 4 runs (76 to 152 atoms): 35 to 132 s each on 32 vCPUs (AMD EPYC, Intel Xeon).", "r²SCAN relaxation between two leads, in our DFT code, 3 runs (52 to 208 atoms): 278 to 308 s each on 32 vCPUs (AMD EPYC, AMD EPYC 9755, Intel Xeon).", "r²SCAN transmission in our DFT code, 2 runs (78 to 312 atoms): 41 to 391 s each on one H100.", "PBEsol transmission in our DFT code (312 atoms): 350 s on one H100.", "LAK transmission in our DFT code (312 atoms): 379 s on one H100.", "PBEsol transmission in our DFT code, 3 runs (78 to 156 atoms): 831 to 5,820 s each on 32 vCPUs (AMD EPYC 9755, Intel Xeon).", "LAK transmission in our DFT code, 3 runs (78 to 156 atoms): 751 to 3,116 s each on 32 vCPUs (AMD EPYC 9755, Intel Xeon).", "r²SCAN transmission in our DFT code, 2 runs (78 to 156 atoms): 1,238 to 4,415 s each on 32 vCPUs (AMD EPYC 9755, Intel Xeon).", "r²SCAN relaxation of a bicrystal and its third vector, in our DFT code, 2 runs (38 atoms): 23 to 125 s each on 16 vCPUs (AMD EPYC, Intel Xeon Platinum 8488C)."]}